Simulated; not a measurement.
{"formula": "MnFeIrGa", "space_group": "F-43m", "property": "magnetic ground state among collinear orders", "method": {"name": "r²SCAN", "program": "dft", "known_error": "On metals of V to Ni other than oxides and halides in our tests, it told rightly whether a magnet has a net moment or is an antiferromagnet in 82 of 96, made strong magnets' net moments 14% too large on average, and gave moments to 13 of 22 that have no magnetic order. Its competing phases and elements may have used any of our builds. Put on one zero, their energies agreed within 0.13 meV per atom in nine of ten, but about one magnetic run in fifty ended in another state."}, "notes": ["The moments are spins alone, and a site's is that within a sphere whose radius is about 0.4 of its atom's shortest bond.", "The values with spin–orbit coupling rest on a further run, with no atom moved and the spins started along c. All the others leave it out.", "r²SCAN puts the magnetic metals Cr, Fe and Co too low in energy beside many of their compounds, so one that has been made can seem unstable, most of all where that element is among its competing phases.", "Plain r²SCAN's moments in the antiferromagnetic metals that we tested were about right where the measured ones are large, but 1 to 2 μB too high where those are about 2 μB or less. Plain r²SCAN also gives moments, small or large, to many metals that have no magnetic order."], "caution": "Some of these results are doubtful; see the notes after them.", "structure": {"cell": {"a": 5.966}, "sites": [["Mn", "4a", 0, 0, 0], ["Fe", "4c", 0.25, 0.25, 0.25], ["Ir", "4d", 0.75, 0.75, 0.75], ["Ga", "4b", 0.5, 0.5, 0.5]], "relaxed_in": "r²SCAN", "starting_structure": "a calculated one from the Open Quantum Materials Database"}, "values": {"magnetic_order": "antiferromagnetic", "kind_of_order_is_decided_in_this_method": true, "net_moment_μB_per_formula_unit": 0.0, "site_moments_μB": {"Mn": [3.46, -3.46], "Fe": [2.3, -2.3], "Ir": [0.06, -0.06]}, "with_spin_orbit": {"sizes_of_spin_moments_μB": {"Mn": 3.44, "Fe": 2.29}}, "without_it_on_the_same_k_points": {"sizes_of_spin_moments_μB": {"Mn": 3.46, "Fe": 2.28}}, "list_of_orders_from_another_structure_or_filling": [{"order": "spins opposed in half of the Fe–Mn pairs at 2.59 Å, half of the Fe–Fe pairs at 4.23 Å and all at 5.98 Å", "energy_meV_per_magnetic_atom": -117}, {"order": "the ground state's order (spins opposed in 1/4 of the Fe–Mn pairs at 2.59 Å, half of the Fe–Fe pairs at 4.23 Å and all at 5.98 Å)", "energy_meV_per_magnetic_atom": -112}, {"order": "spins opposed in half of the Fe–Mn pairs at 2.59 Å, 2/3 of the Fe–Fe pairs at 4.23 Å and 1/3 at 5.98 Å", "energy_meV_per_magnetic_atom": -106}, {"order": "parallel spins (2.8 μB on Fe)", "energy_meV_per_magnetic_atom": 0}, {"order": "Fe opposed to Mn (spins opposed in all of the Fe–Mn pairs at 2.59 Å, none of the Fe–Fe pairs at 4.23 Å and none at 5.98 Å)", "energy_meV_per_magnetic_atom": 11.6}]}, "ground_state": {"method": "r²SCAN", "program": "dft", "energy_above_hull_meV_per_atom": 69}, "notes_on_the_results": {"notes": ["By their coarse meshes of k-points, the list's energies can be several meV off.", "The runs in the list of orders had another structure, spin state or filling of the orbitals than the ground state, so their energies don't measure the coupling of its spins.", "Spins are opposed in 1/4 of the Fe–Mn pairs at 2.58 Å.", "This is the lowest state found from 12 collinear starts. The list's distances and energies, per Mn or Fe atom, are from rougher runs with fewer k-points, on the structure to which parallel spins first relaxed. With the two compared states relaxed and with the full k-points, this state lies 91 meV per Mn or Fe atom below parallel spins. The order that is lowest in the list ends 7.5 meV per Mn or Fe atom above this one. The list leaves out further states, from −96 up.", "Parallel spins gain 40 meV per Mn or Fe atom by a distortion that changes the crystal's symmetry, to which an opposed order led, and the comparison allows for that.", "In its magnetic order, a distortion strains the crystal by up to 1.3% and shifts atoms by up to 0.04 Å, which is averaged out in the structure that is given."]}}